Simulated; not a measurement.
{"series": "Core levels after adsorption of compounds of Hf on aminated monoclinic HfO₂(001), with 3.8 bridging NH₂ and 3.8 bridging OH per nm²", "what_changes": "the ligands", "about": "These values are gathered from the members' own records, and the series may have further members that aren't given here. A pair of members is compared in the methods that have both. The methods disagree on it if two put it in opposite orders, each by more than any stated margin, and it's otherwise too close to tell if one is within that margin. Signs are counted likewise. A percentage is null where the mean size is within the margin. Agreement between methods doesn't show that they're right.", "quantities": [{"quantity": "Hf 4f7/2 binding energy from the clean face's vacuum level, in eV", "methods_and_checks": ["Plane-wave PAW DFT in VASP 6.6.1, as the difference of total energies with and without a core hole, corrected on a surface for the hole's periodic images. Each functional takes the same structure, which r²SCAN+rVV10 in our DFT code relaxed, mostly from a learned potential's proposal. Each element's binding energies are tied to one measured line, so the functionals' agreement on their size shows little, and it's their changes between members that test them. The runs have a frozen core, and on our test molecules r²SCAN's 2p shifts of Al, Si, P and S were on average 6 to 7% larger than all-electron PySCF's, by up to 0.6 eV, and some metals' were off by as large a share or more. A small shift whose initial- and final-state parts nearly cancel can be off by a larger one. A member with unlike atoms of an element gives the sort that its note names. Unless the quantity names an element, that atom can be of another element from one member to the next, as the one that binds comes first. Outside metals each face has its own zero, its vacuum level, so a change of binding energy between faces includes that of their potentials, and spectra wouldn't show it as it stands. Members can differ in their site and coverage, and their own records have the known errors."], "members": [{"member": "HfCl4", "note": "4f7/2 of Hf in HfCl4, bonded to 4 Cl, and to O and N of the surface; its sort is unchecked against measurements", "r²SCAN": 21.6, "HSE06": 21.61, "PBEsol": 21.17}, {"member": "Hf(NMe2)4", "note": "4f7/2 of Hf in Hf(NMe2)4, bonded to 4 N, and to O and N of the surface; its sort is unchecked against measurements", "r²SCAN": 19.9, "HSE06": 19.9, "PBEsol": 19.57}], "agreement": {"margin": 0.1, "all methods": {"on_each_member's_sign": {"agree": 2, "disagree": 0}, "on_each_pair's_order": {"agree": 1, "disagree": 0}}, "HSE06 against r²SCAN": {"on_each_member's_sign": {"agree": 2, "disagree": 0}, "on_each_pair's_order": {"agree": 1, "disagree": 0}, "mean_difference": 0.005, "mean_absolute_difference_as_percent_of_the_mean_size": 0.0, "mean_absolute_difference_in_changes_between_members_as_percent_of_their_mean_size": 0.6}, "PBEsol against r²SCAN": {"on_each_member's_sign": {"agree": 2, "disagree": 0}, "on_each_pair's_order": {"agree": 1, "disagree": 0}, "mean_difference": -0.38, "mean_absolute_difference_as_percent_of_the_mean_size": 1.8, "mean_absolute_difference_in_changes_between_members_as_percent_of_their_mean_size": 5.9}}}, {"quantity": "shift of the named atom's line from the free molecule's, in eV", "methods_and_checks": ["Plane-wave PAW DFT in VASP 6.6.1, as the difference of total energies with and without a core hole, corrected on a surface for the hole's periodic images. Each functional takes the same structure, which r²SCAN+rVV10 in our DFT code relaxed, mostly from a learned potential's proposal. Each element's binding energies are tied to one measured line, so the functionals' agreement on their size shows little, and it's their changes between members that test them. The runs have a frozen core, and on our test molecules r²SCAN's 2p shifts of Al, Si, P and S were on average 6 to 7% larger than all-electron PySCF's, by up to 0.6 eV, and some metals' were off by as large a share or more. A small shift whose initial- and final-state parts nearly cancel can be off by a larger one. A member with unlike atoms of an element gives the sort that its note names. Unless the quantity names an element, that atom can be of another element from one member to the next, as the one that binds comes first. Outside metals each face has its own zero, its vacuum level, so a change of binding energy between faces includes that of their potentials, and spectra wouldn't show it as it stands. Members can differ in their site and coverage, and their own records have the known errors."], "members": [{"member": "HfCl4", "note": "4f7/2 of Hf in HfCl4, bonded to 4 Cl, and to O and N of the surface; counted from free HfCl4's Hf bonded to 4 Cl; its sort is unchecked against measurements", "r²SCAN": -2.67, "HSE06": -2.66, "PBEsol": -2.71}, {"member": "Hf(NMe2)4", "note": "4f7/2 of Hf in Hf(NMe2)4, bonded to 4 N, and to O and N of the surface; counted from free Hf(NMe2)4's Hf bonded to 4 N; its sort is unchecked against measurements", "r²SCAN": -0.29, "HSE06": -0.28, "PBEsol": -0.35}], "agreement": {"margin": 0.1, "all methods": {"on_each_member's_sign": {"agree": 2, "disagree": 0}, "on_each_pair's_order": {"agree": 1, "disagree": 0}}, "HSE06 against r²SCAN": {"on_each_member's_sign": {"agree": 2, "disagree": 0}, "on_each_pair's_order": {"agree": 1, "disagree": 0}, "mean_difference": 0.01, "mean_absolute_difference_as_percent_of_the_mean_size": 0.7, "mean_absolute_difference_in_changes_between_members_as_percent_of_their_mean_size": 0.0}, "PBEsol against r²SCAN": {"on_each_member's_sign": {"agree": 2, "disagree": 0}, "on_each_pair's_order": {"agree": 1, "disagree": 0}, "mean_difference": -0.05, "mean_absolute_difference_as_percent_of_the_mean_size": 3.4, "mean_absolute_difference_in_changes_between_members_as_percent_of_their_mean_size": 0.8}}}, {"quantity": "shift from the substrate's own line, of a surface atom that the species has changed, in eV", "methods_and_checks": ["Plane-wave PAW DFT in VASP 6.6.1, as the difference of total energies with and without a core hole, corrected on a surface for the hole's periodic images. Each functional takes the same structure, which r²SCAN+rVV10 in our DFT code relaxed, mostly from a learned potential's proposal. Each element's binding energies are tied to one measured line, so the functionals' agreement on their size shows little, and it's their changes between members that test them. The runs have a frozen core, and on our test molecules r²SCAN's 2p shifts of Al, Si, P and S were on average 6 to 7% larger than all-electron PySCF's, by up to 0.6 eV, and some metals' were off by as large a share or more. A small shift whose initial- and final-state parts nearly cancel can be off by a larger one. A member with unlike atoms of an element gives the sort that its note names. Unless the quantity names an element, that atom can be of another element from one member to the next, as the one that binds comes first. Outside metals each face has its own zero, its vacuum level, so a change of binding energy between faces includes that of their potentials, and spectra wouldn't show it as it stands. Members can differ in their site and coverage, and their own records have the known errors."], "members": [{"member": "HfCl4", "note": "4f7/2 of surface Hf bonded to 5 O and N, and to Cl of the species; its sort is unchecked against measurements", "r²SCAN": -0.24, "HSE06": -0.24, "PBEsol": -0.22}, {"member": "Hf(NMe2)4", "note": "4f7/2 of surface Hf bonded to 5 O and N, and to N of the species; its own record has a doubt; its sort is unchecked against measurements. Its energy was slow to settle, probably as electrons drifted into a level that the hole pulls down, so every functional's value may include some or all of that transfer.", "HSE06": -0.03, "PBEsol": -0.11}]}]}